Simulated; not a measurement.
{"formula": "Hf2TaVGe2", "space_group": "Immm", "property": "plasma frequency and Fermi velocity", "method": {"name": "r²SCAN", "program": "The DFT code and BoltzTraP2 26.3.1", "known_error": "In our tests on 28 metals, its plasma frequencies missed the measured ones by 13% in the median and were mostly too high, most of all in the magnets Fe and FeSn, at 1.7 and 2.6 times the measured."}, "notes": ["BoltzTraP2 interpolated the bands from 322 irreducible k-points. The sums over the Fermi surface are at 300 K, without spin–orbit coupling. The plasma frequency is Drude's, unscreened. All electrons are taken to have one mean free path λ, which isn't calculated. Correlations that make electrons heavier are left out."], "structure": {"cell": {"a": 3.648, "b": 3.889, "c": 14.589}, "sites": [["Hf", "4i", 0, 0, 0.1772], ["Ta", "2b", 0, 0.5, 0.5], ["V", "2d", 0.5, 0, 0.5], ["Ge", "4i", 0, 0, 0.3682]], "relaxed_in": "r²SCAN", "starting_structure": "a calculated one from the Open Quantum Materials Database"}, "values": {"plasma_frequency_eV": 4.08, "rms_fermi_velocity_1e5_m_per_s": 5.18, "resistivity_times_mean_free_path_1e-16_ohm_m2": 16.1, "lowest_plasma_frequency_eV": 3.43, "highest_plasma_frequency_eV": 4.6, "resistivity_times_mean_free_path_along_best_axis_1e-16_ohm_m2": 13.3, "resistivity_times_mean_free_path_along_worst_axis_1e-16_ohm_m2": 21.6}, "ground_state": {"method": "r²SCAN", "program": "dft", "energy_above_hull_meV_per_atom": 0, "magnetic_order": "none"}, "notes_on_the_results": {"notes": ["The plasma frequency is 4.60 eV along a, 4.14 along b and 3.43 along c, with a root mean square of 4.08. On their own k-mesh, these sums have 0.41 states per eV and atom at the Fermi level.", "The resistivity times λ is 13.3 × 10⁻¹⁶ Ω m² along a, 15.5 along b and 21.6 along c, with a harmonic mean of 16.1."]}, "run_times": {"this_property": ["r²SCAN single point with band energies (6 atoms, 480 k-points, bands at 130 k-points): 16 s on 4 vCPUs (AMD EPYC).", "r²SCAN single point with band energies, 2 runs (6 atoms, 480 k-points): 10 s (bands at 322 k-points) and 10 s (bands at 320 k-points) on 16 vCPUs (AMD EPYC).", "BoltzTraP2, band interpolation and Boltzmann transport, 2 runs (6 atoms, 5 bands): 6 s (130 irreducible k-points) and 6 s (322 irreducible k-points) on 4 vCPUs (AMD EPYC).", "Together these used 7.2 vCPU-minutes."]}}